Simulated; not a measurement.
{"formula": "C4H12O6P2", "space_group": "P-1", "property": "relaxed structure and formation energy", "method": {"name": "r²SCAN+rVV10", "program": "dft", "known_error": "On molecular and organic crystals with hydrogen in our tests, none with a Hubbard U, it put 14 formation energies 0.1 eV per atom below their measured enthalpies, and made volumes 5% too small, on average. Its competing phases and elements may have used any of our builds. Put on one zero, their energies agreed within 0.13 meV per atom in nine of ten, but about one magnetic run in fifty ended in another state."}, "notes": ["The hull is built from a list of measured and predicted phases of these elements, in the same method. Most of those were relaxed by a learned potential and then loosely by DFT, which in a few left the potential's cell as it was.", "The formation energy leaves out zero-point energy, which matters with so much hydrogen.", "The cohesive energy is relative to free atoms, and not to free molecules.", "The groups are judged by their atoms' distances, and leave out bonds to metals.", "A label such as C1 counts that element's sites, in the structure's order.", "The formation energy is relative to graphite, H₂ molecules, black P (measured enthalpies usually start from red P or else from white P, which lies higher) and O₂ molecules.", "Our list of phases has no other structure of this formula, so none was compared.", "In a crystal of molecules, the gap in r²SCAN+rVV10 was typically 35 to 45% narrower than by G₀W₀ in our tests."], "values": {"formation_energy_eV_per_atom": -0.917, "energy_above_hull_meV_per_atom": 18, "cohesive_energy_eV_per_atom": 4.38, "band_gap_eV": 6.86, "gap_is_direct": false, "least_direct_gap_eV": 6.94, "density_g_per_cm3": 1.69, "volume_Å3_per_atom": 8.91, "magnetic_order": "none", "covalent_groups_of_non_metals_per_formula_unit": {"C4H12O6P2": 1}, "dimensions_of_bonding": 0, "is_polar": false, "nearest_neighbours_Å": {"H–O": 1.01, "C–H": 1.09, "P–O": 1.51}, "neighbours": {"C1 and C3": "2 H at 1.09 Å (107° apart) and 2 C at 1.52 to 1.53 Å (C–C–C 111°)", "C2 and C4": "2 H at 1.09 Å (107 to 108° apart), 1 C at 1.53 Å and 1 P at 1.77 to 1.78 Å (C–C–P 114°)", "H1, H3, H9 and H10": "1 O at 1.01 to 1.02 Å, facing 1 O at 1.53 to 1.58 Å (O–H···O 173 to 178°)", "H2, H4, H5, H6, H7, H8, H11 and H12": "1 C at 1.09 Å", "P1 and P2": "3 O at 1.51 to 1.57 Å and 1 C at 1.77 to 1.78 Å", "O1, O2, O5 and O6": "1 H at 1.01 to 1.02 Å and 1 P at 1.56 to 1.57 Å", "O3 and O4": "1 P at 1.51 Å"}, "lowest_mixture_of_other_formulas": [{"formula": "CH5PO3", "space_group": "P2_1/c", "share_of_atoms": 0.833, "formation_energy_eV_per_atom": -1.091, "structure_is_from": "the Materials Project"}, {"formula": "CH4", "space_group": "I-43m", "share_of_atoms": 0.104, "formation_energy_eV_per_atom": -0.258, "structure_is_from": "the Materials Project"}, {"formula": "C", "share_of_atoms": 0.062}], "energy_above_that_mixture_meV_per_atom": 18}, "measured": ["Measured at 297 K: a = 5.875 Å, b = 8.951 Å, c = 9.683 Å, α = 63.47°, β = 88.36° and γ = 88.70° (Mahmoudkhani and Langer, Crystal Growth & Design, 2002; COD 4505771). The relaxed volume is 6.1% smaller. In the measured cell, the relaxed fractional coordinates put the farthest atom 0.37 Å from its measured place.", "Measured: volume 9.49 Å³/atom (297 K, diffraction)."], "structure": {"cell": {"a": 5.787, "b": 8.994, "c": 9.278, "alpha": 62.4, "beta": 87.35, "gamma": 88.7}, "sites": [["C", "2i", 0.0788, 0.0252, 0.0485], ["C", "2i", 0.212, 0.1853, 0.9371], ["C", "2i", 0.3866, 0.5362, 0.515], ["C", "2i", 0.4293, 0.6944, 0.5316], ["H", "2i", 0.0356, 0.3653, 0.1807], ["H", "2i", 0.0247, 0.9566, 0.8592], ["H", "2i", 0.1017, 0.0933, 0.5526], ["H", "2i", 0.0941, 0.2896, 0.8711], ["H", "2i", 0.2003, 0.9234, 0.1136], ["H", "2i", 0.2723, 0.565, 0.4146], ["H", "2i", 0.2983, 0.4421, 0.6252], ["H", "2i", 0.3182, 0.1652, 0.847], ["H", "2i", 0.3669, 0.5285, 0.0941], ["H", "2i", 0.3889, 0.9112, 0.7476], ["H", "2i", 0.436, 0.3267, 0.3819], ["H", "2i", 0.4879, 0.798, 0.4154], ["P", "2i", 0.1837, 0.7686, 0.6003], ["P", "2i", 0.4034, 0.2531, 0.04], ["O", "2i", 0.0159, 0.2034, 0.517], ["O", "2i", 0.1176, 0.6201, 0.7713], ["O", "2i", 0.2353, 0.9275, 0.611], ["O", "2i", 0.2899, 0.3503, 0.1204], ["O", "2i", 0.4041, 0.6399, 0.0886], ["O", "2i", 0.5138, 0.0856, 0.1656]], "relaxed_in": "r²SCAN+rVV10", "before_relaxation": {"source": "a measured one from the Crystallography Open Database", "space_group": "P-1", "cell": {"a": 5.875, "b": 8.951, "c": 9.683, "alpha": 63.47, "beta": 88.36, "gamma": 88.7}, "sites": [["C", "2i", 0.0707, 0.0277, 0.0484], ["C", "2i", 0.221, 0.1761, 0.9481], ["C", "2i", 0.3865, 0.5331, 0.5157], ["C", "2i", 0.419, 0.6877, 0.5405], ["H", "2i", 0.028, 0.37, 0.217], ["H", "2i", 0.0296, 0.9415, 0.887], ["H", "2i", 0.07, 0.107, 0.553], ["H", "2i", 0.1237, 0.2674, 0.8812], ["H", "2i", 0.1662, 0.9352, 0.1156], ["H", "2i", 0.2873, 0.5606, 0.4291], ["H", "2i", 0.3137, 0.4469, 0.6067], ["H", "2i", 0.3182, 0.1445, 0.8826], ["H", "2i", 0.371, 0.572, 0.07], ["H", "2i", 0.417, 0.908, 0.764], ["H", "2i", 0.4664, 0.3375, 0.3818], ["H", "2i", 0.4777, 0.7763, 0.4451], ["P", "2i", 0.1707, 0.7633, 0.5986], ["P", "2i", 0.3959, 0.2499, 0.051], ["O", "2i", 0.0108, 0.1964, 0.5258], ["O", "2i", 0.09, 0.6117, 0.7484], ["O", "2i", 0.2188, 0.913, 0.6246], ["O", "2i", 0.2785, 0.3626, 0.1079], ["O", "2i", 0.4013, 0.6604, 0.0598], ["O", "2i", 0.4884, 0.0863, 0.1836]]}}, "notes_on_the_results": {"notes": ["DFT reaches this structure both by itself and after a learned potential has taken the relaxation's first steps. No distortion of lower symmetry was looked for, except any that an order of spins or orbitals brings, so the crystal may be unstable against one.", "Its volume ends 6% smaller than in the measured structure from which it began. The calculation leaves out thermal and zero-point expansion.", "The strongest bonds, judged by their lengths, form separate C₄H₁₂P₂O₆ groups, and the shortest contact between those is H–O at 1.53 Å. Between atoms other than H it is O–O at 2.54 Å.", "The relaxed crystal is itself among the listed phases, and the Materials Project or the COD lists a sample in its space group.", "No moments survive from a start with parallel spins.", "The band gap is indirect, from the zone-boundary point k = (0, 0.5, 0.5) to Γ. The least direct gap lies at Γ. Here k is in the reciprocal axes of the conventional cell."]}, "run_times": {"relaxation_and_ground_state": ["The learned potential PET-MAD, first guess at the structure, which DFT may not use (48 atoms): 21 s on 4 vCPUs (Intel Xeon).", "r²SCAN+rVV10 single point, 2 runs (48 atoms, 24 k-points, spin-polarised): 10 to 21 s each on 16 vCPUs.", "r²SCAN+rVV10 relaxation, 4 runs (48 atoms): from 14 s (18 k-points, 10 steps) to 25 s (24 k-points, 12 steps) on 16 vCPUs (AMD EPYC), summing to 75 s.", "r²SCAN+rVV10 single point with band energies, 2 runs (48 atoms, 36 k-points): 13 s (bands at 29 k-points) and 22 s (bands at 116 k-points) on 16 vCPUs (AMD EPYC).", "Together these used 39 vCPU-minutes."]}}